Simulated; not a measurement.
{"formula": "NdMnAsO", "space_group": "P4/nmm", "property": "altermagnetism and spin splitting", "method": {"name": "r²SCAN", "program": "our DFT code", "known_error": "Its classing of a given order agreed with a second analysis for all 137 antiferromagnets in our tests, so it is as sure as the calculated order and structure."}, "notes": ["In the calculated order, spins are opposed in all of the Mn–Mn pairs at 2.87 Å and in none at 4.07 Å. The real crystal's pattern can be another.", "The class leaves out the moments of the 4f electrons that are held in the core, and so holds only while those have no order of their own.", "The remaining notes are on the crystal's structure and ground state.", "Nd is calculated as trivalent, with its 4f electrons held in the core, so their moment and levels are left out. Its PAW file is pslibrary's, regenerated with an added f projector that was set by agreement with VASP.", "r²SCAN can choose the wrong magnetic order, or give one to a crystal that really has none."], "caution": "The crystal's structure or ground state is in some doubt; see the notes after the results.", "values": {"is_altermagnet_without_4f_moments": false, "largest_spin_moment_within_a_sphere_without_4f_moments_μB": 3.87}, "structure": {"origin_choice": 2, "cell": {"a": 4.066, "c": 8.962}, "sites": [["Nd", "2c", 0.25, 0.25, 0.3698], ["Mn", "2a", 0.75, 0.25, 0], ["As", "2c", 0.25, 0.25, 0.8308], ["O", "2b", 0.75, 0.25, 0.5]], "relaxed_in": "r²SCAN", "starting_structure": "a calculated one from the Materials Project"}, "ground_state": {"method": "r²SCAN", "program": "our DFT code", "energy_above_hull_meV_per_atom": 0, "magnetic_order_without_4f_moments": "antiferromagnetic"}, "notes_on_the_results": {"notes": ["It isn't an altermagnet, since an inversion takes one spin's atoms to the other's, which makes the two spins' bands the same at every k-point. None of the orders that were searched is one.", "The remaining notes are on the crystal's structure and ground state.", "Without a U, the gap in r²SCAN of a compound with moments on an open d shell can be several times too narrow."]}}